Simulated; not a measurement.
{"formula": "Ag5PdF8", "space_group": "I-4", "property": "Bader charges", "method": {"name": "r²SCAN, with Bader's analysis of the density", "program": "our DFT code", "known_error": "In our tests on over 100 crystals, our DFT code's and VASP's mean charges of an element differed by 0.01 e in the median, and by about 0.3 e at most, in perchlorates, where our DFT code's match a calculation with all the electrons."}, "notes": ["Sites are numbered by element in the order of the structure's list, and are given only where an element's atoms differ by 0.05 e or more.", "A Bader charge is not an oxidation state: in a salt it's usually smaller, and in an alloy it also counts how the atoms share the space.", "Our own script averages the atoms' charges, and gives any maximum of the density on a bond between two like atoms of a non-metal or metalloid to those atoms.", "The remaining notes are on the crystal's structure and ground state.", "r²SCAN can choose the wrong magnetic order, or give one to a crystal that really has none."], "caution": "The crystal's structure or ground state is in some doubt; see the notes after the results.", "values": {"mean_charges_e": {"Ag": 0.87, "Pd": 1.17, "F": -0.69}, "charges_of_unlike_sites_e": {"Ag1": 1.15, "Ag2": 0.8}, "mean_basin_volumes_Å3": {"Ag": 16.3, "Pd": 14.9, "F": 11.3}}, "structure": {"cell": {"a": 6.834, "c": 7.998}, "sites": [["Ag", "2a", 0, 0, 0], ["Ag", "8g", 0.0883, 0.2456, 0.6085], ["Pd", "2c", 0, 0.5, 0.25], ["F", "8g", 0.0433, 0.2127, 0.266], ["F", "8g", 0.0812, 0.3007, 0.9291]], "relaxed_in": "r²SCAN", "starting_structure": "a calculated one from the Alexandria database"}, "ground_state": {"method": "r²SCAN", "program": "our DFT code", "energy_above_hull_meV_per_atom": 37, "magnetic_order": "ferromagnetic"}, "notes_on_the_results": {"notes": ["The remaining notes are on the crystal's structure and ground state.", "Without a U, the gap in r²SCAN of a compound with moments on an open d shell can be several times too narrow."]}, "run_times": {"this_property": ["Our DFT code, r²SCAN single point with Bader charges (14 atoms, 256 k-points, spin-polarised): 40 s on 16 vCPUs (AMD EPYC)."]}}